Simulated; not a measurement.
{"series": "The ions of GeH₄₋ₙ(vinyl)ₙ, in the gas", "what_changes": "the number of H ligands that vinyl replaces, n", "about": "These values are gathered from the members' own records, and the series may have further members that aren't given here. A pair of members is compared in the methods that have both. The methods disagree on it if two put it in opposite orders, each by more than any stated margin, and it's otherwise too close to tell if one is within that margin. Signs are counted likewise. A percentage is null where the mean size is within the margin. Agreement between methods doesn't show that they're right.", "quantities": [{"quantity": "the vertical ionisation energy, in eV", "methods_and_checks": ["Single points in PySCF, in a triple-zeta basis with diffuse functions (quadruple zeta for CCSD(T)), on ωB97X-D3(BJ) structures, with a shared spin–orbit shift and, unless the value is vertical, zero-point energy. A member may never have been made. The check that follows covers only the members that are marked as within it. On 58 measured vertical ionisation energies of main-group molecules (all closed-shell, and mostly halides, hydrides and organics), ωB97M-V is off by a mean of 0.14 eV (1.3%), which passes the limit of 3% that was set beforehand, as do its trends."], "members": [{"member": "GeH4", "note": "It's within the check.", "ωB97M-V": 12.23, "PBE0-D3(BJ)": 12.1, "r²SCAN-D4": 12.01, "B2GP-PLYP-D3(BJ)": 12.3, "CCSD(T)": 12.39}, {"member": "GeH3(vinyl)", "ωB97M-V": 10.16, "PBE0-D3(BJ)": 10.03, "r²SCAN-D4": 9.93, "B2GP-PLYP-D3(BJ)": 10.22, "CCSD(T)": 10.39}, {"member": "Ge(vinyl)4", "ωB97M-V": 9.56, "PBE0-D3(BJ)": 9.11, "r²SCAN-D4": 8.84, "B2GP-PLYP-D3(BJ)": 9.47}], "agreement": {"margin": 0.05, "all methods": {"on_each_member's_sign": {"agree": 3, "disagree": 0}, "on_each_pair's_order": {"agree": 3, "disagree": 0}}, "PBE0-D3(BJ) against ωB97M-V": {"on_each_member's_sign": {"agree": 3, "disagree": 0}, "on_each_pair's_order": {"agree": 3, "disagree": 0}, "mean_difference": -0.237, "mean_absolute_difference_as_percent_of_the_mean_size": 2.2, "mean_absolute_difference_in_changes_between_members_as_percent_of_their_mean_size": 12.0}, "r²SCAN-D4 against ωB97M-V": {"on_each_member's_sign": {"agree": 3, "disagree": 0}, "on_each_pair's_order": {"agree": 3, "disagree": 0}, "mean_difference": -0.39, "mean_absolute_difference_as_percent_of_the_mean_size": 3.7, "mean_absolute_difference_in_changes_between_members_as_percent_of_their_mean_size": 18.7}, "B2GP-PLYP-D3(BJ) against ωB97M-V": {"on_each_member's_sign": {"agree": 3, "disagree": 0}, "on_each_pair's_order": {"agree": 3, "disagree": 0}, "mean_difference": 0.0133, "mean_absolute_difference_as_percent_of_the_mean_size": 0.7, "mean_absolute_difference_in_changes_between_members_as_percent_of_their_mean_size": 6.0}, "CCSD(T) against ωB97M-V": {"on_each_member's_sign": {"agree": 2, "disagree": 0}, "on_each_pair's_order": {"agree": 1, "disagree": 0}, "mean_difference": 0.195, "mean_absolute_difference_as_percent_of_the_mean_size": 1.7, "mean_absolute_difference_in_changes_between_members_as_percent_of_their_mean_size": 3.4}}}, {"quantity": "the adiabatic ionisation energy, in eV", "methods_and_checks": ["Single points in PySCF, in a triple-zeta basis with diffuse functions (quadruple zeta for CCSD(T)), on ωB97X-D3(BJ) structures, with a shared spin–orbit shift and, unless the value is vertical, zero-point energy. A member may never have been made. Each ion has the lowest form that any start reached. Other isomers weren't searched for, and may lie lower. The check that follows covers only the members that are marked as within it. On 34 measured adiabatic ionisation energies of main-group molecules (mostly small hydrides, halides and alkyls, and none of Ga, In, Sn or Zn), ωB97M-V is off by a mean of 0.16 eV (1.6%), which passes the limit of 3% that was set beforehand, as do its trends."], "members": [{"member": "GeH4", "note": "GeH4⁺ has 1 new H–H contact at a bonding distance (0.78 Å). So this value isn't comparable with an intact ion's.", "ωB97M-V": 10.2, "PBE0-D3(BJ)": 10.22, "r²SCAN-D4": 10.25, "B2GP-PLYP-D3(BJ)": 10.23, "CCSD(T)": 10.39}, {"member": "GeH3(vinyl)", "ωB97M-V": 9.55, "PBE0-D3(BJ)": 9.46, "r²SCAN-D4": 9.38, "B2GP-PLYP-D3(BJ)": 9.61, "CCSD(T)": 9.77}, {"member": "Ge(vinyl)4", "note": "Ge(vinyl)4⁺ has 1 new C–C contact at a bonding distance (1.51 Å). So this value isn't comparable with an intact ion's.", "ωB97M-V": 8.02, "PBE0-D3(BJ)": 7.71, "r²SCAN-D4": 7.68, "B2GP-PLYP-D3(BJ)": 8.01}], "agreement": {"margin": 0.05, "all methods": {"on_each_member's_sign": {"agree": 3, "disagree": 0}, "on_each_pair's_order": {"agree": 3, "disagree": 0}}, "PBE0-D3(BJ) against ωB97M-V": {"on_each_member's_sign": {"agree": 3, "disagree": 0}, "on_each_pair's_order": {"agree": 3, "disagree": 0}, "mean_difference": -0.127, "mean_absolute_difference_as_percent_of_the_mean_size": 1.5, "mean_absolute_difference_in_changes_between_members_as_percent_of_their_mean_size": 15.1}, "r²SCAN-D4 against ωB97M-V": {"on_each_member's_sign": {"agree": 3, "disagree": 0}, "on_each_pair's_order": {"agree": 3, "disagree": 0}, "mean_difference": -0.153, "mean_absolute_difference_as_percent_of_the_mean_size": 2.0, "mean_absolute_difference_in_changes_between_members_as_percent_of_their_mean_size": 17.9}, "B2GP-PLYP-D3(BJ) against ωB97M-V": {"on_each_member's_sign": {"agree": 3, "disagree": 0}, "on_each_pair's_order": {"agree": 3, "disagree": 0}, "mean_difference": 0.0267, "mean_absolute_difference_as_percent_of_the_mean_size": 0.4, "mean_absolute_difference_in_changes_between_members_as_percent_of_their_mean_size": 3.2}, "CCSD(T) against ωB97M-V": {"on_each_member's_sign": {"agree": 2, "disagree": 0}, "on_each_pair's_order": {"agree": 1, "disagree": 0}, "mean_difference": 0.205, "mean_absolute_difference_as_percent_of_the_mean_size": 2.1, "mean_absolute_difference_in_changes_between_members_as_percent_of_their_mean_size": 4.6}}}, {"quantity": "the peak of the total cross section for ionisation by electrons, in Å²", "methods_and_checks": ["The binary-encounter-Bethe (BEB) model, on PySCF's Hartree–Fock orbitals with its threshold moved to DFT's ionisation energy, or on G₀W₀'s levels from ωB97X-D3(BJ). Both have core potentials beyond Ne. On 13 measured peak cross sections of main-group molecules (etchants, CO2 and halides of Si, Ga, Ge and Sn), BEB on Hartree–Fock's levels is off by a mean of 1.54 Å² (20.6%), and it misses the limits that were set beforehand (20% in values, 50% in their differences, and 85% of those with the right sign). On those 13, BEB on G₀W₀'s levels is off by 22.7%, and misses the limits too. On 7 more (alcohols, oxides of nitrogen and C2H2), which are too few to judge, the two are off by 12.5% and 20.6%, or 16.1% and 19.5% with a rough value for SiMe4."], "members": [{"member": "GeH4", "BEB on Hartree–Fock's levels": 5.42, "BEB on G₀W₀'s levels": 5.3}, {"member": "GeH3(vinyl)", "BEB on Hartree–Fock's levels": 9.25, "BEB on G₀W₀'s levels": 9.96}, {"member": "Ge(vinyl)4", "BEB on Hartree–Fock's levels": 22.7, "BEB on G₀W₀'s levels": 24.9}], "agreement": {"BEB on G₀W₀'s levels against BEB on Hartree–Fock's levels": {"on_each_member's_sign": {"agree": 3, "disagree": 0}, "on_each_pair's_order": {"agree": 3, "disagree": 0}, "mean_difference": 0.93, "mean_absolute_difference_as_percent_of_the_mean_size": 8.1, "mean_absolute_difference_in_changes_between_members_as_percent_of_their_mean_size": 13.4}}}, {"quantity": "the mean static electronic polarisability, in Å³", "methods_and_checks": ["ωB97M-V without its VV10 term, in PySCF, with all electrons in x2c-TZVPPall and diffuse functions. The polarisability is the electronic part alone, from the dipole in small static fields. The check that follows covers only the members that are marked as within it. On 16 measured polarisabilities (of hydrides, halides, three metallocenes and OsO4), ωB97M-V is off by a mean of 0.31 Å³ (3.6%), which passes the limit of 6% that was set beforehand, as do its trends."], "members": [{"member": "GeH4", "ωB97M-V": 5.17}, {"member": "GeH3(vinyl)", "ωB97M-V": 8.7}, {"member": "Ge(vinyl)4", "ωB97M-V": 19.2}]}]}